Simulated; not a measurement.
{"series": "A molecule parts over two of the surface's atoms (the etchant: HCl; the proton's relay: none; the atoms to which its halves are drawn: a cation and N)", "what_changes": "the surface and its site", "about": "These values are gathered from the members' own records, and the series may have further members that aren't given here. A pair of members is compared in the methods that have both. The methods disagree on it if two put it in opposite orders, each by more than any stated margin, and it's otherwise too close to tell if one is within that margin. Signs are counted likewise. A percentage is null where the mean size is within the margin. Agreement between methods doesn't show that they're right.", "quantities": [{"quantity": "the largest rise on the whole way from the reactants to the products, any desorption included, in eV", "methods_and_checks": ["Plane-wave PAW DFT on slabs in the DFT code, with no zero-point terms. A learned potential proposed the structures, r²SCAN+rVV10 converged them, and any other method is a single point on those. This sort of step hasn't been checked against measurements. Where 17 saddles from the same search were set against experiments, mostly for small molecules on silicon and metals, r²SCAN+rVV10's energy from the gas was off by 0.38 eV on average (70% of their mean size), and too low in 16. In a related check of 14 measured bonds of H, O, Cl and I atoms to metals, r²SCAN+rVV10 overbound by a mean 12% (28% in the four with a halogen), where RPBE erred by 5%. RPBE has no dispersion term, so can put a state that dispersion binds, as it does a large adsorbed molecule, far too high. The methods' agreement is therefore also counted without it."], "members": [{"member": "bare TiN(100); Ti and N", "note": "No saddle was found. Its own record lists a doubt.", "r²SCAN+rVV10": 0.0}, {"member": "bare ZrN(100); Zr and N", "note": "No saddle was found. Its own record lists a doubt.", "r²SCAN+rVV10": 0.0}, {"member": "bare cubic TaN(100), distorted; Ta and N", "note": "No saddle was found. Its own record lists a doubt.", "r²SCAN+rVV10": 0.0}, {"member": "bare tetragonal W₂N(001), of the β-Mo₂N type; W and N", "note": "No saddle was found. Its own record lists a doubt.", "r²SCAN+rVV10": 0.0}, {"member": "bare β-Mo₂N(001); Mo and N", "note": "No saddle was found. Its own record lists a doubt.", "r²SCAN+rVV10": 0.0}]}, {"quantity": "the reaction energy, in eV", "methods_and_checks": ["Plane-wave PAW DFT on slabs in the DFT code, with no zero-point terms. A learned potential proposed the structures, r²SCAN+rVV10 converged them, and any other method is a single point on those. This sort of step hasn't been checked against measurements. Where 17 saddles from the same search were set against experiments, mostly for small molecules on silicon and metals, r²SCAN+rVV10's energy from the gas was off by 0.38 eV on average (70% of their mean size), and too low in 16. In a related check of 14 measured bonds of H, O, Cl and I atoms to metals, r²SCAN+rVV10 overbound by a mean 12% (28% in the four with a halogen), where RPBE erred by 5%. RPBE has no dispersion term, so can put a state that dispersion binds, as it does a large adsorbed molecule, far too high. The methods' agreement is therefore also counted without it."], "members": [{"member": "bare TiN(100); Ti and N", "note": "Its own record lists a doubt. Its path ends as Cl (on 1 Ti) + H (on 1 N).", "r²SCAN+rVV10": -1.43, "rev-vdW-DF2": -1.2, "RPBE": -0.77}, {"member": "bare ZrN(100); Zr and N", "note": "Its own record lists a doubt. Its path ends as Cl (on 1 Zr) + H (on 1 N).", "r²SCAN+rVV10": -1.95, "rev-vdW-DF2": -1.68, "RPBE": -1.29}, {"member": "bare cubic TaN(100), distorted; Ta and N", "note": "Its own record lists a doubt. Its path ends as Cl (on 1 Ta) + H (on 1 N).", "r²SCAN+rVV10": -2.28, "rev-vdW-DF2": -1.99, "RPBE": -1.61}, {"member": "bare tetragonal W₂N(001), of the β-Mo₂N type; W and N", "note": "Its own record lists a doubt. Its path ends as Cl (on 1 W) + H (on 1 W). Off the path, one of the potential's adsorbed complexes fell in DFT to Cl (on 2 W) + H (on 1 W), for a lower reaction energy, of -2.95 eV in r²SCAN+rVV10, which includes any change in the surface's own bonds.", "r²SCAN+rVV10": -2.85, "rev-vdW-DF2": -2.45, "RPBE": -1.98}, {"member": "bare β-Mo₂N(001); Mo and N", "note": "Its own record lists a doubt. Its path ends as Cl (on 1 Mo) + H (on 1 N). It's to the lowest product found, which is at another bond or site than the path. The path's own is -1.21 eV in r²SCAN+rVV10. The lowest product also has Mo52–N85 parted, which its energy includes. The lowest product found is Cl (on 2 Mo) + H (on 1 N). ", "r²SCAN+rVV10": -1.78, "rev-vdW-DF2": -1.53, "RPBE": -1.0}], "agreement": {"margin": 0.03, "all methods but RPBE": {"on_each_member's_sign": {"agree": 5, "disagree": 0}, "on_each_pair's_order": {"agree": 10, "disagree": 0}}, "all methods": {"on_each_member's_sign": {"agree": 5, "disagree": 0}, "on_each_pair's_order": {"agree": 10, "disagree": 0}}, "rev-vdW-DF2 against r²SCAN+rVV10": {"on_each_member's_sign": {"agree": 5, "disagree": 0}, "on_each_pair's_order": {"agree": 10, "disagree": 0}, "mean_difference": 0.288, "mean_absolute_difference_as_percent_of_the_mean_size": 14.0, "mean_absolute_difference_in_changes_between_members_as_percent_of_their_mean_size": 11.4}, "RPBE against r²SCAN+rVV10": {"on_each_member's_sign": {"agree": 5, "disagree": 0}, "on_each_pair's_order": {"agree": 10, "disagree": 0}, "mean_difference": 0.728, "mean_absolute_difference_as_percent_of_the_mean_size": 35.4, "mean_absolute_difference_in_changes_between_members_as_percent_of_their_mean_size": 16.2}}}]}